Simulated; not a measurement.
{"material": "Hf₅Ga₃ on CdZnTe₂(001)", "family": "metallic compounds on III–V and II–VI semiconductors", "design": {"semiconductor": "CdZnTe2", "face": "(001)", "contact": "Hf5Ga3"}, "name": "Hf₅Ga₃ on CdZnTe₂(001)", "semiconductor": "CdZnTe2", "semiconductor_face": "(001)", "contact": "Hf5Ga3", "contact_structure": "relaxed from COD 1523286", "contact_space_group": "P6_3/mcm", "spin": "none, so any magnetic order is left out", "terminating_element": null, "segregated_element": null, "method": "Periodic cells of alternating semiconductor and contact, each with two interfaces and its own orientation of the contact, which takes the strain. The learned potential PET-MAD chose each cell's endings and arrangement. Our DFT code then relaxed all but the semiconductor's middle in r²SCAN (PAW, 480 eV). A barrier joins r²SCAN's Fermi level to the bulk's HSE06 band edges through the electrostatic potential in that middle, with spin–orbit coupling in the valence edge. It and the interface energy are means of the cell's two interfaces. The interface energy is against the bulk semiconductor and the strained contact, whose strain energy is the learned potential's, at the chemical potentials given, which are in the middle of any range that is left free, and against the pure element for any added atoms. That with no reservoir has each cell at the potentials that favour it least, of those that the two crystals allow with the difference between the two mixed elements held as given. A relaxation has settled once its forces are under 0.12 eV/Å and the next step promises under 0.03 eV, or once they are under 0.35 eV/Å and two steps have gained under 0.03 eV.", "check_against_measurements": {"summary": "This method failed its comparison with measurements on such contacts. Against 47 published barriers of cleanly laid contacts on III–V crystals, nearly all pure metals and two on an antimony-covered face, it was 0.30 eV off (root mean square), and 0.19 eV too low on average. The difference between two contacts on one crystal was 0.22 eV off, which is worse than the 0.17 eV of predicting none, though the difference between two semiconductors under one metal did beat that. These compounds, the ordered alloys and interface energies are unchecked. So these values are this method's, and aren't known to be a real contact's.", "properties": {}}, "notes": ["with one cell, the barrier is that of the arrangement found, and another search could give a different one", "every interface is clean and at 0 K; the search lets the outer 3 to 4 Å of each crystal mix, which for a reactive metal can take up most or all of the contact, as that may be only 11 Å thick", "the search is short and can miss the lowest arrangement, and the barriers have no image lowering or band bending", "the k-mesh is shifted to leave out the zone's centre, so states at a band's very edge aren't sampled; a negative barrier means that the Fermi level lies in the band, and its size is rough", "VASP supplied the band edges' small steps from the k-mesh to the true extrema, and the spin–orbit shift", "the two mixed elements' chemical potentials differ as the energies of formation of CdTe and ZnTe do, or as nearly as the contact allows", "CdZnTe₂ is an ordered crystal, which stands for the alloy with equal parts", "a parent compound's calculated gap is 0.2 to 0.4 eV too narrow, so this crystal's is probably narrower than the real alloy's", "the comparison with measurements above has no II–VI crystal; in a separate one, electron barriers on ZnS, ZnTe and CdTe were nearly 0.4 eV too low"], "caution": "Some of these results are doubtful; see the notes after them.", "electron_barrier_eV": 1.06, "hole_barrier_eV": 0.41, "hse06_band_gap_eV": 1.48, "interface_energy_J_per_m2": 0.35, "interface_energy_with_no_reservoir_J_per_m2": 0.85, "values_are": "means over the cells", "cells_without_a_result": 0, "barrier_standard_error_eV": 0.34, "barrier_standard_error_is": "from the difference between a cell's two interfaces", "chemical_potentials_against_the_elements_eV": {"Cd": -0.56, "Zn": -0.56, "Te": -0.56, "Hf": -0.41, "Ga": -0.68}, "cells": [{"contact_face": "(11-21)", "contact_strains_percent": [2.5, 1.8], "area_angstrom2": 99.8, "formula": "Cd20Ga24Hf47Te46Zn20", "electron_barrier_eV": 1.06, "hole_barrier_eV": 0.41, "interface_energy_J_per_m2": 0.35, "rough_electron_barriers_at_the_semiconductors_upper_and_lower_faces_from_the_field_in_its_middle_eV": [1.4, 0.73], "k_mesh": [4, 4, 1], "largest_force_eV_per_angstrom": 0.066, "relaxation_settled": true, "thickest_mixed_layer_angstrom": 0.0, "contact_atoms": 71, "contact_atoms_over_3.6_angstrom_from_the_semiconductors": 47, "structure_from_the_learned_potential": {"lattice_angstrom": [[4.468, 8.936, 0.0], [-8.936, 4.468, 0.0], [-2.103, 1.206, 41.8]], "species": ["Hf", "Hf", "Hf", "Hf", "Hf", "Hf", "Hf", "Ga", "Ga", "Ga", "Hf", "Hf", "Hf", "Ga", "Ga", "Ga", "Hf", "Hf", "Hf", "Hf", "Hf", "Hf", "Hf", "Te", "Te", "Te", "Te", "Te", "Cd", "Cd", "Cd", "Cd", "Cd", "Te", "Te", "Te", "Te", "Te", "Zn", "Zn", "Zn", "Zn", "Zn", "Te", "Te", "Te", "Te", "Te", "Cd", "Cd", "Cd", "Cd", "Cd", "Te", "Te", "Te", "Te", "Te", "Zn", "Zn", "Zn", "Zn", "Zn", "Te", "Te", "Te", "Te", "Te", "Cd", "Cd", "Cd", "Cd", "Cd", "Te", "Te", "Te", "Te", "Te", "Zn", "Zn", "Zn", "Zn", "Zn", "Te", "Te", "Te", "Te", "Te", "Cd", "Cd", "Cd", "Cd", "Cd", "Te", "Te", "Te", "Te", "Te", "Zn", "Zn", "Zn", "Te", "Te", "Te", "Te", "Te", "Zn", "Te", "Zn", "Hf", "Hf", "Hf", "Hf", "Hf", "Hf", "Hf", "Ga", "Ga", "Ga", "Hf", "Hf", "Ga", "Ga", "Ga", "Hf", "Hf", "Hf", "Hf", "Hf", "Hf", "Hf", "Hf", "Ga", "Ga", "Ga", "Hf", "Hf", "Ga", "Ga", "Ga", "Hf", "Hf", "Hf", "Hf", "Hf", "Hf", "Hf", "Hf", "Ga", "Ga", "Ga", "Hf", "Hf", "Ga", "Ga", "Ga", "Hf"], "cartesian_positions_angstrom": [[-4.475, 11.193, -17.521], [1.101, 5.6, -17.501], [-6.708, 6.568, -17.456], [-3.278, 7.702, -17.446], [-0.956, 10.456, -17.448], [-1.276, 2.91, -17.441], [-4.093, 4.449, -16.429], [-6.805, 3.731, -16.112], [-1.476, 5.487, -16.061], [1.326, 10.436, -15.852], [-5.567, 8.853, -15.813], [-0.349, 8.075, -15.798], [-0.335, 0.651, -15.798], [2.434, 7.312, -15.771], [-2.858, 9.653, -15.65], [0.734, 3.403, -15.621], [-3.134, 7.145, -14.374], [-6.448, 6.091, -14.346], [-1.729, 3.098, -14.145], [-0.848, 10.956, -14.168], [0.952, 5.748, -14.061], [-4.304, 11.359, -14.052], [1.896, 8.891, -13.562], [-4.183, 4.596, -13.341], [-5.347, 8.618, -12.9], [0.163, 0.642, -12.922], [-0.817, 8.249, -12.871], [-0.545, 4.511, -11.994], [-2.414, 11.172, -11.535], [2.304, 6.939, -11.273], [-2.528, 1.924, -11.233], [-6.895, 6.739, -11.05], [-2.088, 6.504, -10.593], [-0.199, 11.196, -9.407], [-4.445, 11.15, -9.4], [-4.54, 6.666, -9.32], [-0.16, 2.169, -9.262], [0.246, 6.774, -9.12], [-4.48, 4.404, -7.841], [-4.463, 8.965, -7.856], [0.009, -0.06, -7.849], [0.008, 4.433, -7.818], [-0.004, 9.053, -7.818], [-6.702, 4.468, -6.376], [2.234, 4.468, -6.376], [2.234, 8.936, -6.376], [-2.234, 4.468, -6.376], [-2.234, 8.936, -6.376], [-2.234, 11.169, -4.653], [-6.702, 6.702, -4.653], [2.234, 6.702, -4.653], [-2.234, 2.234, -4.653], [-2.234, 6.702, -4.653], [0.0, 11.169, -2.929], [-4.468, 6.702, -2.929], [-4.468, 11.169, -2.929], [0.0, 2.234, -2.929], [0.0, 6.702, -2.929], [-4.468, 4.468, -1.464], [-4.468, 8.936, -1.464], [0.0, 0.0, -1.464], [0.0, 4.468, -1.464], [0.0, 8.936, -1.464], [-6.702, 4.468, 0.0], [2.234, 4.468, 0.0], [2.234, 8.936, 0.0], [-2.234, 4.468, 0.0], [-2.234, 8.936, 0.0], [-2.234, 11.169, 1.724], [-6.702, 6.702, 1.724], [2.234, 6.702, 1.724], [-2.234, 2.234, 1.724], [-2.234, 6.702, 1.724], [0.0, 11.169, 3.447], [-4.468, 6.702, 3.447], [-4.468, 11.169, 3.447], [0.0, 2.234, 3.447], [0.0, 6.702, 3.447], [-4.468, 4.468, 4.912], [-4.468, 8.936, 4.912], [0.0, 0.0, 4.912], [0.0, 4.468, 4.912], [0.0, 8.936, 4.912], [-6.702, 4.468, 6.376], [2.234, 4.468, 6.376], [2.234, 8.936, 6.376], [-2.234, 4.468, 6.376], [-2.234, 8.936, 6.376], [-2.215, 11.182, 8.16], [-6.662, 6.704, 8.133], [2.268, 6.714, 8.104], [-2.253, 2.227, 8.101], [-2.247, 6.709, 8.14], [0.064, 6.946, 9.799], [-4.493, 10.836, 9.842], [0.021, 10.882, 9.862], [-0.013, 2.046, 9.836], [-4.457, 6.807, 9.911], [-0.17, 4.504, 10.253], [-4.576, 4.373, 10.47], [-4.692, 11.818, 12.166], [-1.847, 5.108, 12.498], [-6.788, 7.052, 13.048], [-5.655, 3.784, 13.116], [-2.876, 9.08, 13.34], [-2.264, 1.641, 13.335], [-8.581, 5.065, 13.475], [1.28, 5.816, 13.861], [-0.372, 10.067, 14.491], [-0.165, 3.438, 14.594], [-3.303, 11.655, 14.71], [-3.351, 4.288, 14.69], [-1.256, 6.886, 14.721], [2.583, 8.039, 14.774], [-5.331, 8.814, 14.868], [-6.188, 5.65, 15.646], [-3.676, 6.659, 16.027], [0.098, 0.573, 16.034], [-5.282, 2.793, 16.337], [-2.504, 1.976, 16.343], [-2.498, 9.388, 16.381], [0.301, 8.47, 16.463], [-1.369, 4.608, 16.718], [-4.985, 10.747, 16.777], [1.225, 5.634, 16.976], [0.527, 2.439, 17.875], [2.673, 8.608, 17.908], [-5.128, 7.893, 17.914], [-1.691, 7.177, 17.961], [-2.841, 12.35, 17.977], [-4.016, 4.51, 17.996], [-0.246, 10.122, 18.857], [-2.953, 9.476, 19.135], [-2.15, 2.276, 19.107], [0.741, 7.176, 19.438], [-1.006, 4.878, 19.506], [-5.425, 10.877, 19.554], [1.762, 4.137, 19.661], [-8.774, 4.578, 19.98], [-3.48, 6.294, 20.023], [-6.196, 5.65, 20.217], [-3.65, 3.414, 21.128], [-2.425, 11.283, 21.132], [-4.758, 8.598, 21.165], [-0.195, 2.694, 21.161], [1.952, 8.97, 21.168], [-1.296, 7.878, 21.182], [1.254, 5.634, 22.156], [-1.487, 4.981, 22.294], [-5.084, 11.205, 22.312], [-6.698, 7.135, 22.662], [-8.5, 4.901, 22.789], [-3.916, 6.442, 22.834], [-5.708, 4.194, 22.829], [-2.763, 9.043, 23.195], [-2.045, 1.841, 23.187], [-0.228, 10.091, 23.513]]}, "structure_relaxed_in_r2scan": {"lattice_angstrom": [[4.468, 8.936, 0.0], [-8.936, 4.468, 0.0], [-2.06, 1.2, 41.762]], "species": ["Hf", "Hf", "Hf", "Hf", "Hf", "Hf", "Hf", "Ga", "Ga", "Ga", "Hf", "Hf", "Hf", "Ga", "Ga", "Ga", "Hf", "Hf", "Hf", "Hf", "Hf", "Hf", "Hf", "Te", "Te", "Te", "Te", "Te", "Cd", "Cd", "Cd", "Cd", "Cd", "Te", "Te", "Te", "Te", "Te", "Zn", "Zn", "Zn", "Zn", "Zn", "Te", "Te", "Te", "Te", "Te", "Cd", "Cd", "Cd", "Cd", "Cd", "Te", "Te", "Te", "Te", "Te", "Zn", "Zn", "Zn", "Zn", "Zn", "Te", "Te", "Te", "Te", "Te", "Cd", "Cd", "Cd", "Cd", "Cd", "Te", "Te", "Te", "Te", "Te", "Zn", "Zn", "Zn", "Zn", "Zn", "Te", "Te", "Te", "Te", "Te", "Cd", "Cd", "Cd", "Cd", "Cd", "Te", "Te", "Te", "Te", "Te", "Zn", "Zn", "Zn", "Te", "Te", "Te", "Te", "Te", "Zn", "Te", "Zn", "Hf", "Hf", "Hf", "Hf", "Hf", "Hf", "Hf", "Ga", "Ga", "Ga", "Hf", "Hf", "Ga", "Ga", "Ga", "Hf", "Hf", "Hf", "Hf", "Hf", "Hf", "Hf", "Hf", "Ga", "Ga", "Ga", "Hf", "Hf", "Ga", "Ga", "Ga", "Hf", "Hf", "Hf", "Hf", "Hf", "Hf", "Hf", "Hf", "Ga", "Ga", "Ga", "Hf", "Hf", "Ga", "Ga", "Ga", "Hf"], "cartesian_positions_angstrom": [[-4.509, 11.204, -17.525], [1.044, 5.599, -17.522], [-6.781, 6.552, -17.458], [-3.307, 7.689, -17.454], [-0.966, 10.424, -17.453], [-1.33, 2.847, -17.452], [-4.127, 4.405, -16.483], [-6.836, 3.687, -16.065], [-1.512, 5.399, -16.038], [1.283, 10.377, -15.842], [-5.629, 8.908, -15.828], [-0.416, 7.998, -15.832], [-0.385, 0.601, -15.828], [2.384, 7.263, -15.781], [-2.9, 9.628, -15.617], [0.667, 3.405, -15.587], [-3.158, 7.073, -14.403], [-6.521, 6.082, -14.339], [-1.778, 3.093, -14.181], [-0.893, 10.954, -14.193], [0.877, 5.729, -14.032], [-4.337, 11.346, -14.05], [1.846, 8.85, -13.594], [-4.257, 4.59, -13.347], [-5.388, 8.602, -12.928], [0.069, 0.655, -12.949], [-0.883, 8.221, -12.923], [-0.661, 4.511, -11.998], [-2.422, 11.166, -11.521], [2.263, 6.806, -11.31], [-2.592, 2.064, -11.321], [-6.834, 6.609, -11.081], [-2.117, 6.507, -10.541], [-0.21, 11.205, -9.426], [-4.467, 11.169, -9.434], [-4.554, 6.682, -9.292], [-0.136, 2.17, -9.298], [0.246, 6.786, -9.122], [-4.477, 4.411, -7.828], [-4.47, 8.996, -7.851], [0.005, -0.036, -7.852], [0.012, 4.415, -7.831], [0.001, 9.067, -7.81], [-6.702, 4.468, -6.376], [2.234, 4.468, -6.376], [2.234, 8.936, -6.376], [-2.234, 4.468, -6.376], [-2.234, 8.936, -6.376], [-2.234, 11.169, -4.653], [-6.702, 6.702, -4.653], [2.234, 6.702, -4.653], [-2.234, 2.234, -4.653], [-2.234, 6.702, -4.653], [0.0, 11.169, -2.929], [-4.468, 6.702, -2.929], [-4.468, 11.169, -2.929], [0.0, 2.234, -2.929], [0.0, 6.702, -2.929], [-4.468, 4.468, -1.464], [-4.468, 8.936, -1.464], [0.0, 0.0, -1.464], [0.0, 4.468, -1.464], [0.0, 8.936, -1.464], [-6.702, 4.468, 0.0], [2.234, 4.468, 0.0], [2.234, 8.936, 0.0], [-2.234, 4.468, 0.0], [-2.234, 8.936, 0.0], [-2.234, 11.169, 1.724], [-6.702, 6.702, 1.724], [2.234, 6.702, 1.724], [-2.234, 2.234, 1.724], [-2.234, 6.702, 1.724], [0.0, 11.169, 3.447], [-4.468, 6.702, 3.447], [-4.468, 11.169, 3.447], [0.0, 2.234, 3.447], [0.0, 6.702, 3.447], [-4.468, 4.468, 4.912], [-4.468, 8.936, 4.912], [0.0, 0.0, 4.912], [0.0, 4.468, 4.912], [0.0, 8.936, 4.912], [-6.702, 4.468, 6.376], [2.234, 4.468, 6.376], [2.234, 8.936, 6.376], [-2.234, 4.468, 6.376], [-2.234, 8.936, 6.376], [-2.237, 11.183, 8.156], [-6.676, 6.707, 8.122], [2.267, 6.718, 8.111], [-2.256, 2.227, 8.087], [-2.226, 6.707, 8.114], [0.056, 6.922, 9.814], [-4.502, 10.795, 9.88], [0.015, 10.884, 9.852], [-0.022, 2.01, 9.831], [-4.442, 6.837, 9.881], [-0.149, 4.472, 10.25], [-4.553, 4.392, 10.322], [-4.726, 11.84, 12.178], [-1.851, 5.122, 12.561], [-6.745, 7.109, 13.001], [-5.692, 3.864, 13.053], [-2.787, 9.094, 13.349], [-2.248, 1.667, 13.359], [-8.587, 5.087, 13.449], [1.274, 5.808, 13.832], [-0.352, 10.066, 14.588], [-0.099, 3.329, 14.635], [-3.289, 11.721, 14.718], [-3.443, 4.295, 14.694], [-1.225, 6.873, 14.752], [2.586, 8.022, 14.809], [-5.287, 8.899, 14.806], [-6.228, 5.662, 15.567], [-3.716, 6.734, 15.956], [0.069, 0.6, 16.028], [-5.303, 2.799, 16.359], [-2.524, 2.006, 16.357], [-2.533, 9.416, 16.39], [0.299, 8.463, 16.498], [-1.378, 4.612, 16.689], [-5.008, 10.787, 16.754], [1.222, 5.632, 16.974], [0.504, 2.427, 17.871], [2.689, 8.636, 17.926], [-5.124, 7.921, 17.919], [-1.742, 7.18, 17.94], [-2.859, 12.403, 17.961], [-4.019, 4.542, 17.957], [-0.264, 10.161, 18.824], [-2.964, 9.486, 19.141], [-2.164, 2.286, 19.115], [0.722, 7.184, 19.4], [-1.024, 4.891, 19.47], [-5.438, 10.891, 19.542], [1.749, 4.151, 19.607], [-8.77, 4.578, 19.982], [-3.511, 6.286, 20.005], [-6.206, 5.642, 20.224], [-3.657, 3.411, 21.12], [-2.428, 11.272, 21.122], [-4.789, 8.589, 21.134], [-0.177, 2.7, 21.132], [1.938, 8.961, 21.128], [-1.315, 7.865, 21.136], [1.244, 5.625, 22.126], [-1.48, 4.964, 22.272], [-5.095, 11.182, 22.308], [-6.703, 7.118, 22.673], [-8.521, 4.881, 22.794], [-3.893, 6.429, 22.836], [-5.724, 4.216, 22.778], [-2.766, 9.036, 23.127], [-2.05, 1.822, 23.128], [-0.226, 10.061, 23.51]]}}], "notes_on_the_results": {"notes": ["in cell 1 the two interfaces together are rich in the semiconductor's anions, as the search could choose among a face's endings and add atoms; a real contact with fewer to draw on could have another barrier", "the search could add or remove atoms at the chemical potentials given, as if from a reservoir, and the interface energy includes what that gained; had the two crystals been their only source, with pure elements left over or the alloy's proportions shifted, the same cells would give 0.85 J/m², or less if those elements reacted in turn", "along (001) this ordered alloy is a stack of pure planes, and the search tried only three of each face's four endings, so which parent compound's layer meets the contact, and a surplus of up to a plane, may come from that limit or from only a slight preference"]}, "run_times": ["structure search with the learned potential PET-MAD (157 atoms): 979 s on 16 vCPUs (AMD EPYC).", "r²SCAN relaxation in our DFT code (157 atoms): 452 s on 60 vCPUs (AMD EPYC).", "r²SCAN single point in our DFT code (157 atoms): 1,652 s on 60 vCPUs (AMD EPYC)."]}